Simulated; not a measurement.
{"formula": "Ag4HfF10", "space_group": "I4/m", "property": "magnetocrystalline anisotropy and orbital moments", "method": {"name": "r²SCAN with spin–orbit coupling, by second variation with a local stand-in for r²SCAN's exchange–correlation kernel in the spins' response", "program": "dft", "known_error": "On 20 ferromagnetic metals in our tests, given their measured structures and orders, it had the measured easy direction for 15 and the anisotropy constant within a factor of two for 10, but another order can reverse its sign."}, "notes": ["These values belong to the calculated collinear order, which may well not be the real one, and another order would have others.", "The finest k-mesh has 2,744 points, with 116 empty bands and a smearing of 0.1 eV.", "An element's sites are numbered as they come in the structure.", "The remaining notes are on the crystal's structure and ground state.", "Without a U, r²SCAN can turn an insulating oxide or halide with moments into a metal.", "r²SCAN can give a metal moments that are too large, or that the real one lacks, and can choose the wrong order."], "caution": "The crystal's structure or ground state is in some doubt; see the notes after the results.", "values": {"anisotropy_constant_MJ_per_m3": null}, "structure": {"cell": {"a": 8.612, "c": 5.404}, "sites": [["Ag", "8h", 0.1968, 0.4114, 0], ["Hf", "2a", 0, 0, 0], ["F", "4d", 0, 0.5, 0.25], ["F", "16i", 0.1146, 0.1649, 0.2274]], "relaxed_in": "r²SCAN", "starting_structure": "a calculated one from the Alexandria database"}, "ground_state": {"method": "r²SCAN", "program": "dft", "energy_above_hull_meV_per_atom": 45, "magnetic_order": "ferromagnetic", "kind_of_order_is_decided_in_this_method": false}, "notes_on_the_results": {"notes": ["None of the figures below is given as a value, since it is an oxide or a halide that comes out as a metal, which is often false and then spoils the anisotropy.", "Spin–orbit coupling is added to the collinear state by second variation. In r²SCAN the spin moments within atomic spheres are Ag 0.34, F1 0.18, F2 0.04 μB. The net spin moment gives μ₀M = 0.12 T.", "The easy axis comes out as c. Spins at right angles to it, along a, cost 0.272 meV per magnetic atom more, so K = 0.87 MJ/m³, to within about 0.06 from the k-points and their smearing.", "Orbital moments within atomic spheres, in second variation, with the spins along c and then along a, and positive where parallel to the atom's spin: Ag 0.073 and 0.111; F1 −0.007 and −0.013; F2 −0.001 and −0.002 μB.", "The remaining notes are on the crystal's structure and ground state.", "The magnetic order is undecided, since the lowest states are too close to rank with confidence.", "The ground state's Fermi level lies about 0.2 eV below a gap of about 2.6 eV, with 2 holes between them for every 15 atoms."]}, "run_times": {"this_property": ["r²SCAN single point with force-theorem magnetic anisotropy, 2 runs (15 atoms, 7×7×7 k-mesh, spin-polarised): 85 s and 2.7 min (14×14×14 k-mesh for the non-self-consistent bands) on 16 vCPUs (AMD EPYC).", "pymatgen, Ewald sums of magnetic dipoles: 1 s on 4 vCPUs (AMD EPYC).", "Together these used 66 vCPU-minutes."]}}